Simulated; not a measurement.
{"formula": "Pd7InSb2As2", "space_group": "I4/mmm", "property": "optical response and colour of a metal", "method": {"name": "r²SCAN", "program": "dft", "known_error": "In our tests on 21 metals, its reflectance near 633 nm missed the measured one by 4 percentage points in the median, but by 19 to 28 in copper, TiN and AuAl₂, and in an earlier test by 38 in VN."}, "notes": ["The spectrum is that of independent particles, without local fields or spin–orbit coupling. The free electrons' damping isn't calculated, but taken as 0.1 eV. The transitions between bands are smeared by 0.1 eV, and their lifetimes, which would smooth peaks and dips, are left out.", "A reflectance is a flat surface's at normal incidence, and the colour is that of its mirror reflection in daylight. They and ε are means over polarisations. The film is free-standing and has that mean ε, and the sunlight is AM1.5G. The sphere is far smaller than the wavelength, and a value for a range is a mean over photon energy.", "The lowest plasmon is taken as the first energy at which ε₁ rises through zero with an ε₂ under 2, or under 5 if that zero is sharp. The strongest peak of energy loss can lie far higher. Over 8 eV ε₁ often grazes zero, so the plasmon can be many eV wide, and another zero could have counted. Its energy hasn't been tested against measurement."], "values": {"unscreened_plasma_energy_of_free_electrons_eV": 4.53, "least_unscreened_plasma_energy_over_polarisations_eV": 2.21, "polarisation_of_plasmon_and_onset": "across c", "lowest_plasmon_eV": 14.49, "interband_onset_eV": null, "reflectance_percent": {"450 nm": 62, "550 nm": 66, "633 nm": 68, "650 nm": 69}, "permittivity_at_633_nm": {"ε1": -13, "ε2": 21}, "interband_ε2": {"0.5 eV": 48, "0.75 eV": 40, "1 eV": 45, "1.25 eV": 51, "1.5 eV": 43, "2 eV": 20, "3 eV": 9.5, "5 eV": 4.6}, "plasmonic_quality_−ε1/ε2_at_633_nm": 0.61, "colour_CIELAB": {"L*": 85, "a*": -1, "b*": 3, "C*": 4}, "sunlight_absorbed_by_an_opaque_piece_percent": 32, "daylight_through_a_10_nm_film_percent": 23, "width_of_hyperbolic_range_eV": 0.0, "absorption_of_a_small_sphere_in_water_um2_per_um3": {"400 to 700 nm": 17, "700 to 1350 nm": 3.0}, "mean_interband_ε2_from_800_to_2500_nm": 45}, "structure": {"cell": {"a": 3.906, "c": 30.44}, "sites": [["Pd", "2a", 0, 0, 0], ["Pd", "4e", 0, 0, 0.1983], ["Pd", "8g", 0, 0.5, 0.0692], ["In", "2b", 0, 0, 0.5], ["Sb", "4e", 0, 0, 0.2862], ["As", "4e", 0, 0, 0.1172]], "relaxed_in": "r²SCAN", "starting_structure": "a calculated one from the Alexandria database"}, "ground_state": {"method": "r²SCAN", "program": "dft", "energy_above_hull_meV_per_atom": 70, "magnetic_order": "none"}, "notes_on_the_results": {"notes": ["The free electrons' plasma energy is 4.53 eV (5.3 across c and 2.2 along c). The plasmon is given for light polarised across c, where the crystal conducts best. That polarisation's ε₁ first rises through zero at 7.29 eV, but with an ε₂ of 2.7 that is too damped to count as a plasmon. With such a loss a zero counts only if its width is under a fifth of its energy, and this one's width is 3.83 eV. The lowest zero that is sharp, or has little loss, is the plasmon at 14.49 eV.", "Up to 8 eV, the mean ε₂ of the transitions between bands has a local peak of 51 at 1.2 eV. For light polarised across c, the ε₂ of the transitions between bands is already over 1 at 0.3 eV, the lowest energy that is looked at, so no onset is given. A clear window, in which it stays under 1 just above the plasmon, is looked for only where the plasmon lies under 5 eV.", "At 633 nm, depending on the polarisation, it reflects 71% across c and 63% along c, a contrast of 8 points.", "The absorption of a small sphere of it in water has no strong, clear peak between 0.5 and 5 eV, but rises to 92 μm² per μm³ by 5 eV. The sphere's plasmon needs ε₁ near −3.5 and a small ε₂.", "From 0.3 eV, the lowest energy that is looked at, to 1.51 eV, ε₁ is negative for one polarisation and positive for another, and that is the widest of several such stretches. But to count as hyperbolic it has to be larger in size than ε₂ in both, and no such range is 0.05 eV wide. Within that stretch it comes nearest at 0.76 eV, where ε is −19 + 50i across c and 13 + 35i along c."]}, "run_times": {"this_property": ["r²SCAN single point with independent-particle optics (12 atoms, 256 k-points, 128-point k-mesh for the optics, 206 bands, k·p interpolation between the k-points): 1.8 min on 4 vCPUs (AMD EPYC)."]}}